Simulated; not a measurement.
{"property": "binding energies and charge levels of a defect pair", "host": "zinc-blende InP", "formula": "InP", "space_group": "F-43m", "defect": "C on a site of P next to P on a site of In", "symbol": "C_P–P_In", "method": "The defects' values and the gaps are calculated by DFT, and not measured. The main ones are the hybrid HSE06's, with r²SCAN's beside them where those were obtained. The program is the DFT code, a plane-wave PAW code, at 420 eV, with one mean-value k-point in each supercell. In every functional the cell is held at r²SCAN's lattice, and the host's sites and the distances between them are r²SCAN's. At each charge r²SCAN relaxed many starts in the small cell (sites, bonds made or broken, spins and random moves), and the best of those in the main cell. HSE06 then relaxed the best few at the charges that might be stable, with further starts where a carrier might settle on one atom. In the main cell the lowest states' energies add r²SCAN's change from that k-point to a 2×2×2 mesh. Charged cells have Kumagai and Oba's correction (Phys. Rev. B 89, 195205), by our own code, with the static permittivity. Band edges are the perfect crystal's in the same functional, a hybrid's from a coarse mesh plus r²SCAN's change to a fine one, and they aren't shifted to the measured gap. As a check of the size, r²SCAN's lowest structures were relaxed again in the large cell. There is no spin–orbit coupling, dispersion term or vibrational energy. Each run's spin is collinear and fixed. Open shells with no net spin were tried only on dangling bonds in a covalent crystal, or where some moments had turned over by themselves. Holes on separate anions were mostly tried only with parallel spins, so their net spin is undecided.", "known_error": "Against 60 measured levels of pairs, most of them in Si and none a deep one in an oxide, this method's HSE06 missed by 0.09 eV on average and by at most 0.42, so close levels or spins may be in the wrong order, and 14 of the 60 came out metastable or at or beyond a band's edge. Against 18 measured binding energies HSE06 missed by 0.21 eV on average and by at most 0.74, nearly always binding too strongly. Other functionals' values weren't checked against measurements. Levels in wide-gap oxides and nitrides are probably less sure, since they move with the share of exact exchange. The large cell moved about 95% of r²SCAN's levels and bindings by 0.09 eV or less, though it tends to move a layered host's further. Searching 61 defects again, with three times the random moves, found a lower state in HSE06 for 5 of them, by 0.2 to 0.5 eV, and at 7 of 183 stable charges.", "definitions": "The two parts are nearest neighbours of their kinds of site, and an interstitial lies beside its partner or on an atom beside it. A binding energy is the separate parts' energy less the pair's, so it's positive where they attract. At a fixed charge the parts share it in the cheapest way that their counted states allow, which may leave a hole (h⁺) or an electron (e⁻) to the crystal. At a given Fermi level each has its own stable charge, and electrons come and go at that level. A neutral defect is the lowest of its neutral state and its charged ones with their carriers given to the crystal, at the band's edge or self-trapped. Each charge has the lowest sites, shape and spin that were found for it, so a level may join states on unlike sites. Levels are thermodynamic. Stable charges, structures and unlabelled values are HSE06's. A level at or just beyond an edge is of a localised state, and may lie inside the real gap, above all where HSE06's is too narrow. Another functional's values are for the same charges, from its own valence band, and may lie outside its own gap. They're left out where no such state was obtained in it, or its lowest isn't counted. A state isn't counted if a carrier has over 30% of its weight spread on the far half of the atoms, so shallow, hydrogen-like levels are missing, and such a donor or acceptor shows as charged across the gap. Nor is one in which the host breaks down at an extreme charge, by joining its anions with more holes than the parts bring or by further atoms leaving their sites, though most that have a milder charge's shape do count, as do most pairs with v_O at +2. Such states weren't searched in full. A state's energy is its cell's less the perfect cell's, with its electrons exchanged at the valence band's top and no reservoir for its atoms. Its nearest atoms are in Å from its middle. An atom's moment is the spin in its share of the cell, which can be a neighbour's dangling bond's. A small v is a vacancy.", "notes_with_values_in_HSE06_unless_they_name_another_method": [], "band_gap_eV": {"HSE06": 1.35, "r2SCAN": 1.03}, "binding_energies": {"at_fixed_charge": [{"reaction": "C_P(-1) + P_In(+2) → C_P–P_In(+1)", "binding_eV": {"HSE06": 0.92, "r2SCAN": 0.93, "r2SCAN_in_the_large_cell": 0.94}}, {"reaction": "C_P(-1) + P_In(+1) → C_P–P_In(0)", "binding_eV": {"HSE06": 0.62, "r2SCAN": 0.66, "r2SCAN_in_the_large_cell": 0.67}}, {"reaction": "C_P(-1) + P_In(0) → C_P–P_In(-1)", "binding_eV": {"HSE06": 0.39, "r2SCAN": 0.45, "r2SCAN_in_the_large_cell": 0.45}}], "by_fermi_level_in_HSE06": [{"fermi_level": "the valence band's top", "reaction": "C_P(-1) + P_In(+2) → C_P–P_In(+1)", "binding_eV": {"HSE06": 0.92}}, {"fermi_level": "mid-gap", "reaction": "C_P(-1) + P_In(+2) → C_P–P_In(+1)", "binding_eV": {"HSE06": 0.92}}, {"fermi_level": "the conduction band's bottom", "reaction": "C_P(-1) + P_In(0) → C_P–P_In(-1)", "binding_eV": {"HSE06": 0.39}}], "between_neutral_defects_in_HSE06": {"binding_eV": {"HSE06": 1.71}, "with_their_carriers_in_the_crystal": ["C_P(-1)"]}, "further_apart_in_r2SCAN": {"charge": 1, "about": "Some pairings beyond nearest neighbours, on the nearest pair's kinds of site, each relaxed once at its spin, with no search. A negative energy means that it's bound more strongly.", "pairings": [{"sites_apart_Å": 4.9, "energy_above_the_nearest_pair_eV": {"r2SCAN": 0.38}}]}}, "stable_charges_in_HSE06": [1, 0, -1], "charge_transition_levels": [{"transition": "(+1/0)", "above_valence_band_eV": {"HSE06": 1.29, "r2SCAN": 0.97, "r2SCAN_in_the_large_cell": 0.97}, "below_conduction_band_in_HSE06_eV": 0.06}, {"transition": "(0/-1)", "above_valence_band_eV": {"HSE06": 1.31, "r2SCAN": 1.05, "r2SCAN_in_the_large_cell": 1.06}, "below_conduction_band_in_HSE06_eV": 0.04}], "parts_alone": {"C_P": {"stable_charges_in_HSE06": [-1], "charge_transition_levels": []}, "P_In": {"stable_charges_in_HSE06": [2, 1, 0], "charge_transition_levels": [{"transition": "(+2/+1)", "above_valence_band_eV": {"HSE06": 0.99, "r2SCAN": 0.7, "r2SCAN_in_the_large_cell": 0.7}, "below_conduction_band_in_HSE06_eV": 0.36}, {"transition": "(+1/0)", "above_valence_band_eV": {"HSE06": 1.08, "r2SCAN": 0.84, "r2SCAN_in_the_large_cell": 0.84}, "below_conduction_band_in_HSE06_eV": 0.27}]}}, "states": [{"method": "HSE06, with r²SCAN's change to the finer mesh in its energy", "charge": 3, "stable_for_fermi_levels_eV": null, "net_spin_μB": 0, "structure": "One P lies between the sites, with 1 C at 1.71 Å and 2 P at 2.17 to 2.71 Å. One C lies 0.81 Å from a 4-fold site of In, with 3 P at 1.71 to 1.84 Å. A 4-fold site of P is empty, 2.65 Å from the P and 3.13 Å from the C. Those two atoms are 1.71 Å apart.", "energy_eV": {"HSE06": 5355.297}, "of_which_Kumagai_Oba_correction_eV": 0.608}, {"method": "HSE06, with r²SCAN's change to the finer mesh in its energy", "charge": 1, "stable_for_fermi_levels_eV": [0.0, 1.29], "net_spin_μB": 0, "structure": "One C lies 0.41 Å from a 4-fold site of P, with 1 P at 1.80 Å and 3 In at 2.36 Å. One P lies 0.35 Å from a 4-fold site of In, with 1 C at 1.80 Å and 3 P at 2.31 Å. Those two atoms are 1.80 Å apart.", "energy_eV": {"HSE06": 5354.764}, "of_which_Kumagai_Oba_correction_eV": 0.035, "nearest_atoms": ["C -0.52 0.52 -0.52", "P 0.52 -0.52 0.52", "P 1.95 -1.95 -0.61", "P 1.95 0.61 1.95", "P -0.61 -1.95 1.95", "In -1.97 -0.63 -1.97", "In 0.63 1.98 -1.98", "In -1.98 1.98 0.63"]}, {"method": "HSE06, with r²SCAN's change to the finer mesh in its energy", "charge": 0, "stable_for_fermi_levels_eV": [1.29, 1.31], "net_spin_μB": 1, "structure": "One P lies 0.47 Å from a 4-fold site of In, with 1 C at 1.80 Å and 3 P at 2.37 to 2.61 Å. One C lies 0.31 Å from a 4-fold site of P, with 1 P at 1.80 Å and 3 In at 2.31 to 2.35 Å. Those two atoms are 1.80 Å apart. Its largest moments, in μB, are 0.26 on P and 0.17 on P.", "energy_eV": {"HSE06": 5356.053}, "of_which_Kumagai_Oba_correction_eV": 0, "nearest_atoms": ["P -0.52 -0.53 -0.50", "C 0.52 0.53 0.50", "In 1.95 1.95 -0.63", "In -0.70 1.90 1.96", "In 1.90 -0.69 1.96", "P -2.02 0.55 -1.99", "P 0.56 -2.03 -2.01", "P -2.18 -2.17 0.66"], "next_state_found": {"method": "HSE06", "higher_by_eV": {"HSE06": 0.48}, "net_spin_μB": 1, "structure": "One P lies on a 4-fold site of In, with 3 P at 2.27 Å. One C lies 0.52 Å from a 4-fold site of P, with 3 In at 2.17 Å. Those two atoms are 3.12 Å apart. Its largest moments, in μB, are 0.81 on C."}}, {"method": "HSE06, with r²SCAN's change to the finer mesh in its energy", "charge": -1, "stable_for_fermi_levels_eV": [1.31, 1.35], "net_spin_μB": 0, "structure": "One P lies 0.76 Å from a 4-fold site of In, with 1 C at 1.73 Å, 3 P at 2.69 to 2.70 Å and 3 In at 3.35 Å. One C lies on a 4-fold site of P, with 1 P at 1.73 Å and 3 In at 2.32 to 2.33 Å. Those two atoms are 1.73 Å apart.", "energy_eV": {"HSE06": 5357.366}, "of_which_Kumagai_Oba_correction_eV": 0.13, "nearest_atoms": ["P 0.50 -0.50 0.50", "C -0.50 0.50 -0.50", "In -1.86 1.86 0.81", "In -1.86 -0.81 -1.86", "In 0.81 1.86 -1.86", "P -0.47 -2.27 2.27", "P 2.27 0.48 2.27", "P 2.28 -2.28 -0.48"], "next_state_found": {"method": "HSE06, with r²SCAN's change to the finer mesh in its energy", "higher_by_eV": {"HSE06": 0.07}, "net_spin_μB": 0, "structure": "One P lies between the sites, with 1 C at 1.80 Å, 2 P at 2.36 Å and 1 In at 2.83 Å. One C lies on a 4-fold site of P, with 1 P at 1.80 Å and 3 In at 2.29 to 2.35 Å. A 4-fold site of In is empty, 1.35 Å from the P and 2.37 Å from the C. Those two atoms are 1.80 Å apart."}}, {"method": "HSE06, with r²SCAN's change to the finer mesh in its energy", "charge": -2, "stable_for_fermi_levels_eV": null, "net_spin_μB": 1, "structure": "One P lies 0.92 Å from a 4-fold site of In, with 1 C at 1.76 Å, 3 P at 2.55 to 2.94 Å and 2 In at 3.20 to 3.23 Å. One C lies on a 4-fold site of P, with 1 P at 1.76 Å and 3 In at 2.24 to 2.32 Å. Those two atoms are 1.76 Å apart. Its largest moments, in μB, are 0.49 on P.", "energy_eV": {"HSE06": 5359.381}, "of_which_Kumagai_Oba_correction_eV": 0.433}], "search": {"charges_tried": [-3, -2, -1, 0, 1, 2, 3], "r2SCAN_relaxations_in_the_small_cell": 385, "r2SCAN_relaxations_in_the_main_cell": 53, "HSE06_relaxations": 20}, "host_crystal": {"lattice": "relaxed in r²SCAN", "primitive_cell_Å": ["2.9536 -2.9536 0.0000", "-2.9536 0.0000 -2.9536", "2.9536 2.9536 0.0000"], "atoms_Å": ["In 0.0000 0.0000 0.0000", "P 1.4768 -1.4768 -1.4768"], "static_permittivity_in_r2SCAN_xx_yy_zz": [12.7, 12.7, 12.7], "supercells": {"small": {"atoms": 64, "nearest_image_Å": 11.8}, "main": {"atoms": 216, "nearest_image_Å": 17.7, "matrix": [[-3, -6, -3], [-3, 0, 3], [-3, 0, -3]], "k_point": [0.23, -0.23, -0.25]}, "large": {"atoms": 512, "nearest_image_Å": 23.6}}}, "run_times": ["search of many r²SCAN relaxations, four at a time, in the small cell, 11 runs (64 atoms): 877 to 2,310 s each on 16 vCPUs (AMD EPYC, Intel Xeon).", "r²SCAN relaxation, in the main cell, 55 runs: 4 to 31 s each on one H100.", "HSE06 band edges, in the primitive cell (2 atoms): 10 s on 32 vCPUs (AMD EPYC).", "r²SCAN band edges, in the primitive cell, 2 runs (2 atoms): 5 to 24 s each on 32 vCPUs (AMD EPYC).", "HSE06 relaxation, in the main cell, 21 runs: 12 to 58 s each on one H100.", "r²SCAN single point, in the main cell on 2×2×2 k-points, 30 runs: 8 to 21 s each on one H100.", "r²SCAN single point, in the main cell, 10 runs: 4 to 9 s each on one H100.", "r²SCAN relaxation, in the large cell, 4 runs: 12 to 35 s each on one H100."]}